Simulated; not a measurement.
{"formula": "Y6GeSe2S3", "space_group": "C2/m", "property": "Bader charges", "method": {"name": "r²SCAN, with Bader's analysis of the density", "program": "our DFT code", "known_error": "In our tests on over 100 crystals, our DFT code's and VASP's mean charges of an element differed by 0.01 e in the median, and by about 0.3 e at most, in perchlorates, where our DFT code's match a calculation with all the electrons."}, "notes": ["A Bader charge is not an oxidation state: in a salt it's usually smaller, and in an alloy it also counts how the atoms share the space.", "Our own script averages the atoms' charges, and gives any maximum of the density on a bond between two like atoms of a non-metal or metalloid to those atoms.", "Electrons between the atoms, as in an electride, count as an atom's unless the density has a maximum there."], "values": {"mean_charges_e": {"Y": 1.73, "Ge": -2.19, "Se": -1.56, "S": -1.7}, "mean_basin_volumes_Å3": {"Y": 15.7, "Ge": 33.2, "Se": 31.2, "S": 28.0}}, "structure": {"cell": {"a": 6.962, "b": 12.047, "c": 6.928, "beta": 109.51}, "sites": [["Y", "4i", 0.2357, 0, 0.7396], ["Y", "8j", 0.2479, 0.1615, 0.2601], ["Ge", "2a", 0, 0, 0], ["Se", "4g", 0, 0.3336, 0], ["S", "2d", 0, 0.5, 0.5], ["S", "4h", 0, 0.1698, 0.5]], "relaxed_in": "r²SCAN", "starting_structure": "a calculated one from the Alexandria database"}, "ground_state": {"method": "r²SCAN", "program": "our DFT code", "energy_above_hull_meV_per_atom": 8, "magnetic_order": "none"}, "run_times": {"this_property": ["Our DFT code, r²SCAN single point with Bader charges (12 atoms, 288 k-points): 15 s on 16 vCPUs (AMD EPYC)."]}}